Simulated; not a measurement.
{"formula": "Ni(O2)Cl", "space_group": "P-1", "property": "magnetic ground state among collinear orders", "method": {"name": "r²SCAN+U+rVV10 (U = 2.4 eV on Ni)", "program": "dft", "known_error": "On oxides and halides with a U in our tests, it told rightly whether a magnet has a net moment or is an antiferromagnet in 158 of 184, missed measured ordered moments by 0.3 μB on average, and gave an order to 10 of 11 that really have none. Its competing phases and elements may have used any of our builds. Put on one zero, their energies agreed within 0.13 meV per atom in nine of ten, but about one magnetic run in fifty ended in another state."}, "notes": ["The moments are spins alone, and a site's is that within a sphere whose radius is about 0.4 of its atom's shortest bond.", "A label such as O1 counts that element's sites, in the structure's order.", "The polarisation is averaged over about 0.1 eV."], "caution": "Some of these results are doubtful; see the notes after them.", "values": {"magnetic_order": "ferromagnetic", "kind_of_order_is_decided_in_this_method": false, "net_moment_μB_per_formula_unit": 1.0, "magnetisation_T": 0.2, "site_moments_μB": {"Ni": 1.49, "Cl": 0.09, "O1": -0.18, "O2": -0.25}, "spin_polarisation_at_fermi_level_percent": 100, "whole_band_gap_of_the_insulating_spin_eV": 2.77, "list_of_orders": [{"order": "spins opposed in all of the Ni–Ni pairs at 3.26 Å, all at 3.31 Å, all at 3.50 Å and all at 5.35 Å", "energy_meV_per_magnetic_atom": -32}, {"order": "spins opposed in none of the Ni–Ni pairs at 3.26 Å, none at 3.31 Å, all at 3.50 Å and none at 5.35 Å", "energy_meV_per_magnetic_atom": -7.1}, {"order": "spins opposed in none of the Ni–Ni pairs at 3.26 Å, all at 3.31 Å, none at 3.50 Å and all at 5.35 Å", "energy_meV_per_magnetic_atom": -6.4}, {"order": "spins opposed in none of the Ni–Ni pairs at 3.26 Å, all at 3.31 Å, none at 3.50 Å and none at 5.35 Å", "energy_meV_per_magnetic_atom": -5.4}, {"order": "parallel spins", "energy_meV_per_magnetic_atom": 0}]}, "structure": {"cell": {"a": 3.662, "b": 6.003, "c": 5.896, "alpha": 116.78, "beta": 98.38, "gamma": 91.62}, "sites": [["Ni", "2i", 0.22, 0.0029, 0.2531], ["Cl", "2i", 0.2119, 0.7585, 0.4772], ["O", "2i", 0.2117, 0.1813, 0.0363], ["O", "2i", 0.4771, 0.745, 1.0072]], "relaxed_in": "r²SCAN+U+rVV10 (U = 2.4 eV on Ni)", "starting_structure": "a calculated one from the Alexandria database"}, "ground_state": {"method": "r²SCAN+U+rVV10", "program": "dft", "energy_above_hull_meV_per_atom": 159}, "notes_on_the_results": {"notes": ["By their coarse meshes of k-points, the list's energies can be several meV off.", "The magnetic order is undecided, since the lowest states are too close to rank with confidence. One of them has opposed spins and no net moment, and the values are for another.", "This is the lowest state found from 25 collinear starts. The list's distances and energies, per Ni, are from rougher runs with fewer k-points, on one structure close to the final one. The lowest of them had no final run. The list leaves out further states, from +0.2 up.", "The electrons with a U may settle in several states, and this is the lowest that a search found in this cell.", "It is a half-metal, with its gap in the minority spin. The crystal's O₂ or O₃ groups have unpaired electrons, which r²SCAN+U+rVV10 spreads into a band. The superoxides of K, Rb and Cs are really insulators (Kováčik et al., 2012, arXiv:1206.1423), and this crystal may well be one too."]}}